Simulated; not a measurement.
{"formula": "Ca2RhAl3", "space_group": "R-3m", "property": "optical response and colour of a metal", "method": {"name": "r²SCAN", "program": "dft", "known_error": "In our tests on 21 metals, its reflectance near 633 nm missed the measured one by 4 percentage points in the median, but by 19 to 28 in copper, TiN and AuAl₂, and in an earlier test by 38 in VN."}, "notes": ["The spectrum is that of independent particles, without local fields or spin–orbit coupling. The free electrons' damping isn't calculated, but taken as 0.1 eV. The transitions between bands are smeared by 0.1 eV, and their lifetimes, which would smooth peaks and dips, are left out.", "A reflectance is a flat surface's at normal incidence, and the colour is that of its mirror reflection in daylight. They and ε are means over polarisations. The film is free-standing and has that mean ε, and the sunlight is AM1.5G. The sphere is far smaller than the wavelength, and a value for a range is a mean over photon energy.", "The lowest plasmon is taken as the first energy at which ε₁ rises through zero with an ε₂ under 2, or under 5 if that zero is sharp. The strongest peak of energy loss can lie far higher. Over 8 eV ε₁ often grazes zero, so the plasmon can be many eV wide, and another zero could have counted. Its energy hasn't been tested against measurement."], "values": {"unscreened_plasma_energy_of_free_electrons_eV": 4.49, "polarisation_of_plasmon_and_onset": "none, as they are those of the mean ε", "lowest_plasmon_eV": 13.66, "interband_onset_eV": null, "reflectance_percent": {"450 nm": 49, "550 nm": 57, "633 nm": 59, "650 nm": 59}, "permittivity_at_633_nm": {"ε1": -6.3, "ε2": 15}, "interband_ε2": {"0.5 eV": 78, "0.75 eV": 52, "1 eV": 27, "1.25 eV": 30, "1.5 eV": 18, "2 eV": 14, "3 eV": 9.0, "5 eV": 6.9}, "plasmonic_quality_−ε1/ε2_at_633_nm": 0.43, "colour_CIELAB": {"L*": 80, "a*": -1, "b*": 7, "C*": 7}, "sunlight_absorbed_by_an_opaque_piece_percent": 36, "daylight_through_a_10_nm_film_percent": 32, "width_of_hyperbolic_range_eV": 0.0, "absorption_of_a_small_sphere_in_water_um2_per_um3": {"400 to 700 nm": 24, "700 to 1350 nm": 5.6}, "mean_interband_ε2_from_800_to_2500_nm": 38}, "structure": {"cell": {"a": 5.51, "c": 13.408}, "sites": [["Ca", "6c", 0, 0, 0.3728], ["Rh", "3a", 0, 0, 0], ["Al", "9d", 0.5, 0, 0.5]], "relaxed_in": "r²SCAN", "starting_structure": "a calculated one from the Alexandria database"}, "ground_state": {"method": "r²SCAN", "program": "dft", "energy_above_hull_meV_per_atom": 59, "magnetic_order": "none"}, "notes_on_the_results": {"notes": ["The mean ε₁ first rises through zero at 4.67 eV, but with an ε₂ of 6.3 that is too damped to count as a plasmon. The lowest zero that is sharp, or has little loss, is the plasmon at 13.66 eV.", "The mean ε₂ of the transitions between bands is already over 1 at 0.3 eV, the lowest energy that is looked at, so no onset is given. A clear window, in which it stays under 1 just above the plasmon, is looked for only where the plasmon lies under 5 eV.", "The absorption of a small sphere of it in water has no strong, clear peak between 0.5 and 5 eV, but rises to 67 μm² per μm³ by 5 eV. The sphere's plasmon needs ε₁ near −3.5 and a small ε₂.", "From 4.60 eV to 4.79 eV, ε₁ is negative for one polarisation and positive for another, and that is the widest of several such stretches. But to count as hyperbolic it has to be larger in size than ε₂ in both, and no such range is 0.05 eV wide. Within that stretch it comes nearest at 4.68 eV, where ε is 0.28 + 6.3i across c and −0.53 + 6.4i along c.", "The remaining notes are on the crystal's structure and ground state.", "Another structure of this formula, one from OQMD in space group P6_3/mmc, lies 59 meV per atom below the crystal."]}, "run_times": {"this_property": ["r²SCAN single point with independent-particle optics (6 atoms, 8×8×8 k-mesh, 74 bands, k·p interpolation between the k-points): 49 s on 4 vCPUs (Intel Xeon)."]}}